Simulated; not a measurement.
{"formula": "Bi2W3O10(TeO3)2", "space_group": "C2/c", "property": "elastic stiffness", "method": {"name": "r²SCAN, from the stresses under strains of about 1% with the atoms relaxed, at 0 K", "program": "dft", "known_error": "In our tests of r²SCAN on semiconductors and insulators without moments, the bulk modulus was typically 6% from the measured one (167 crystals), and the shear modulus 4%, mostly too high (57)."}, "notes": ["The constants are the independent ones, in Voigt's notation, with x along a and y in the plane of a and b.", "The first three moduli are a polycrystal's, as Hill's means of Reuss's and Voigt's bounds, and they give the sound speeds and the Debye temperature. The hydrostatic bulk modulus is a single crystal's, in the limit of zero pressure. The minimum conductivity is Cahill's estimate of what vibrations alone would carry in the same solid fully disordered, at high temperature, and isn't the crystal's.", "An elastically stable crystal can still have unstable vibrations.", "The values leave out spin–orbit coupling.", "The remaining notes are on the crystal's structure and ground state.", "With spin–orbit coupling a gap in r²SCAN is usually too narrow, so it needn't be nearer the real one than the gap without."], "caution": "The crystal's structure or ground state is in some doubt; see the notes after the results.", "values": {"bulk_modulus_GPa": 57.0, "shear_modulus_GPa": 41.3, "young_modulus_GPa": 99.8, "poisson_ratio": 0.21, "elastically_stable": true, "elastic_constants_GPa": {"C11": 92.6, "C12": 29.6, "C13": 23.6, "C22": 137, "C23": 45.1, "C33": 103, "C44": 51.9, "C55": 40.5, "C66": 47.4, "C15": -1.3, "C25": 15.6, "C35": 8.8, "C46": 20.1}, "density_g_per_cm3": 7.68, "hydrostatic_bulk_modulus_GPa": 55.2, "bulk_modulus_bounds_GPa": [55.2, 58.8], "shear_modulus_bounds_GPa": [39.1, 43.6], "universal_anisotropy_index": 0.64, "bulk_over_shear_modulus": 1.38, "young_moduli_along_x_y_z_GPa": [83.3, 109, 85.7], "linear_compressibilities_along_x_y_z_per_TPa": [7.91, 3.77, 6.45], "longitudinal_sound_speed_km_per_s": 3.82, "transverse_sound_speed_km_per_s": 2.32, "mean_sound_speed_km_per_s": 2.56, "debye_temperature_K": 317, "minimum_lattice_thermal_conductivity_W_per_m_K": 0.81}, "structure": {"cell": {"a": 21.457, "b": 5.57, "c": 12.953, "beta": 124.2}, "sites": [["Bi", "8f", 0.2227, 0.1726, 0.3443], ["W", "4e", 0, 0.3605, 0.25], ["W", "8f", 0.1276, 0.145, 0.9646], ["Te", "8f", 0.0936, 0.303, 0.6555], ["O", "8f", 0.0436, 0.343, 0.8763], ["O", "8f", 0.0476, 0.1548, 0.3753], ["O", "8f", 0.0848, 0.4173, 0.2391], ["O", "8f", 0.1202, 0.111, 0.794], ["O", "8f", 0.1256, 0.0644, 0.0971], ["O", "8f", 0.1964, 0.3722, 0.0295], ["O", "8f", 0.1925, 0.3943, 0.7183], ["O", "8f", 0.1953, 0.1145, 0.4909]], "relaxed_in": "r²SCAN", "starting_structure": "a calculated one from the Materials Project"}, "ground_state": {"method": "r²SCAN", "program": "dft", "energy_above_hull_meV_per_atom": 0, "magnetic_order": "none"}, "notes_on_the_results": {"notes": ["The remaining notes are on the crystal's structure and ground state.", "The ground state's band edges weren't searched for again with spin–orbit coupling, so its gap with that may be too wide.", "Without spin–orbit coupling, a wide gap in r²SCAN of an oxide of Bi is typically within about 10% of the measured edge of absorption."]}, "run_times": {"this_property": ["r²SCAN relaxation in a fixed cell for the elastic constants, 9 runs (46 atoms, 36 k-points): from 27 s (5 steps) to 1.8 min (10 steps) on 16 vCPUs (AMD EPYC), summing to 12 min."]}}